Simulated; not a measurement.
{"formula": "PbGa2Se2S2", "space_group": "Cccm", "property": "band gap", "method": {"name": "HSE06, without phonons or spin–orbit coupling, but for the values that name the coupling", "program": "dft", "known_error": "In our tests on 56 compounds of Tl, Pb or Bi, HSE06 without spin–orbit coupling missed the measured gap by 0.5 eV on average, and was usually too wide."}, "notes": ["HSE06's band edges were sought on its k-mesh, at points where the ground state's bands lie at or near their edges, and where its own levels pointed to a narrower gap. So a place that symmetry doesn't fix is usually taken from those bands, and is only rough.", "The change that spin–orbit coupling makes to the gap is from HSE06 made self-consistent with it.", "In our tests on 16 gaps under 4 eV, HSE06 with the coupling was 0.2 eV narrower than measured on average, and it can be 1 eV narrower in an ionic crystal.", "Coordinates of k are in the reciprocal axes of the conventional cell."], "structure": {"cell": {"a": 6.144, "b": 10.493, "c": 10.685}, "sites": [["Pb", "4a", 0, 0, 0.25], ["Ga", "8l", 0.0061, 0.2644, 0], ["Se", "8k", 0.25, 0.25, 0.3287], ["S", "8l", 0.2286, 0.0853, 0]], "relaxed_in": "r²SCAN+rVV10", "starting_structure": "a calculated one, made by putting other elements into a structure from the Materials Project or the Crystallography Open Database and relaxing it with the learned potential PET-OMat"}, "values": {"band_gap_eV": 2.88, "gap_type": "indirect", "valence_top_at": "zone-boundary point k = (0, 1, 0)", "conduction_bottom_at": "near k = (0.24, 0.32, 0)", "least_direct_gap_eV": 3.1, "least_direct_gap_at": "near k = (0.28, 0.29, 0)", "band_gap_with_spin_orbit_eV": 2.45, "gap_type_with_spin_orbit": "direct, or nearly so", "least_direct_gap_with_spin_orbit_eV": 2.45}, "ground_state": {"method": "r²SCAN+rVV10", "program": "dft", "energy_above_hull_meV_per_atom": 16, "band_gap_eV": 2.45, "band_gap_with_spin_orbit_eV": 2.1, "magnetic_order": "none"}, "run_times": {"this_property": ["HSE06 single point with band energies, 2 runs (14 atoms): 19 s (16 k-points, bands at 3 k-points) and 26 s (32 k-points, bands at 7 k-points) on 16 vCPUs (Intel Xeon).", "HSE06+SOC single point with band energies (14 atoms, 16 k-points, bands at 3 k-points): 93 s on 32 vCPUs (Intel Xeon).", "Together these used 62 vCPU-minutes."]}}